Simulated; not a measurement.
{"step": "Co(CH3CH(CH3)NCHCNCH(CH3)CH3)* → Co* + CH3CH(CH3)NCHCNCH(CH3)CH3*", "covered_by": "Si*, 20 in the cell, or 12.8 a nm²", "face": "CoSi(100)", "about": "Part of a network of reactions for the thermal atomic layer deposition of CoSi on itself. The slab was cut from the crystal at rev-vdW-DF2's lattice (a = 4.419 Å), and is 7.5 Å thick, with its lowest 50% of atoms held and Co and Si outermost. In rev-vdW-DF2 it had the lowest surface energy, by only 1 to 3%, of 29 endings of 6 low-index faces that aren't polar, each in its smallest cell, at chemical potentials midway between those of the film's equilibria with its two neighbouring solids. In rev-vdW-DF2's tests of this slab with Cl, CO and an adatom, a finer k-mesh than the energies' moved an energy of adsorption by up to 0.008 eV (0.5%), a wider cell (where the site was the same) by 0.005 eV (0.3%), and more held layers by 0.01 eV (0.7%), where the percentages are of those energies' mean size. The clean slab has no moment in rev-vdW-DF2, but r²SCAN+rVV10 has a magnetic state that is 20 meV an atom lower, which isn't used.", "method": "Plane-wave PAW DFT in our DFT code. rev-vdW-DF2 made the structures and vibrations, from starts that learned potentials proposed, and r²SCAN+rVV10, optB88-vdW and RPBE are single points on those structures. optB88-vdW is close kin to rev-vdW-DF2, so their agreement shows little. RPBE has no dispersion, so it binds large fragments too weakly, to the slab and to each other. A star marks what is adsorbed. Energies are electronic, with no zero-point energy unless they say so. PET-MAD ran with D3 dispersion. The slab is Co64Si64, with its lowest 64 atoms held, in a cell of 1.56 nm² by 27.5 Å, with a dipole correction. Its k-mesh is 2×2 shifted for structures and 2×2 shifted for energies, which are extrapolated from a Gaussian smearing of 0.2 eV. Each energy had a search for lower electronic states. rev-vdW-DF2's also tested for a magnet, and the other methods have spin only where it found one. In a bond or a structure the slab's atoms are marked (s) and the layer's (l), and z is from the slab's highest atom under the layer alone. Atoms count as bonded within 1.22 times the sum of their covalent radii plus 0.1 Å, and hollows of different stacking aren't told apart. Wavenumbers are with the slab held still, so by the reduced mass the stretch of a bond to one of its atoms is too low, by up to about half where that atom is much the lighter. The layer is held still too, so the stretch of a heavy atom's bond to one of its light atoms can be several times too low. The layer serves as the surface. Its atoms stay near their places in the lowest arrangement found in which all touch the slab, and none of the slab's moves by over about 1.8 Å. Each energy is taken against that layer alone. Whatever the equation names is added to the whole layer. Whether such a layer would form, or last at a process's temperature, isn't tested here. Each reactant and product is at its lowest found, in a cell of its own with the whole layer.", "the_layer_alone_in_rev-vdW-DF2": {"copies_by_their_bonds": {"Si to 1 Co and 1 Si": 10, "Si to 2 Co and 2 Si": 4, "Si to 1 Co and 2 Si": 2, "Si to 2 Co and 3 Si": 2, "Si to 1 Si": 2}, "contacts_of_bonding_length_between_copies": {"Si–Si": 28}}, "search": "The learned potential PET-MAD began 64 scans, and refined the lowest. DFT tried 1 of its lowest paths, and a lower one may exist. Moves between sites are taken to be faster than the step.", "known_errors": ["Against 15 barriers of small molecules on Ru, Rh, Ir and NiAl, derived from measurements (three are those of functionals that match molecular beams, one of them RPBE), the mean absolute error was 0.41 eV (46% of the mean size) in rev-vdW-DF2, 0.50 (55%) in r²SCAN+rVV10, 0.35 (39%) in optB88-vdW and 0.16 (18%) in RPBE. On average rev-vdW-DF2 put the 7 from the gas 0.56 eV (77%) too low, the 5 splittings on the surface 0.29 eV (31%) too low and the 3 recombinations 0.28 eV (22%) too high. In rev-vdW-DF2, 29 differences between them of over 0.2 eV (0.87 on average) were 58% off, and 86% had the right sign. So rev-vdW-DF2 missed our pass mark (0.2 eV and 25%, with differences under 50% off and 85% right in sign). RPBE met it. Trends between faces are barely tested. No measured case had a halogen, a precursor or a large ligand, or was on Mo or a silicide.", "In all 26 whole reactions that were checked against tabulated enthalpies (of metal halides, carbonyls and RuO₄), all four methods put the way from the gaseous precursor to the film too far uphill, by a mean 1.6 to 1.9 eV a molecule (47% to 57% of the mean size). Their spread doesn't show this error, and how it's shared among the steps is unknown.", "That check is of clean faces. Among spectators only two values were checked, water's binding among O on Ru and CO's barrier to burning among O on Rh (with 0.44 of a layer, against the measured 0.5), and the mean absolute error was 0.18 eV (20% of the mean size) in rev-vdW-DF2, 0.33 (37%) in r²SCAN+rVV10, 0.18 (21%) in optB88-vdW and 0.27 (30%) in RPBE. These are too few for a pass.", "A lower arrangement may exist. A fragment that is no step's reactant has seldom had such a start.", "It found one for 1 of the 2 that had none.", "In 14 random cases with no spin in the narrower cells, VASP's r²SCAN+rVV10 gave the saddles' heights over their two ends within 0.008 eV of this program's on average (1.0% of their mean size), and 0.04 eV at worst."], "outcome": "On the lowest proposed path DFT couldn't converge this step's saddle, so the barrier is only an estimate, which may be too high or too low. The top is no stationary point: DFT relaxed it with its reacting coordinates held where PET-MAD's path was highest, and with springs on any other bond within the adsorbate that was about to part. An earlier saddle, 0.03 eV lower in rev-vdW-DF2, changes how the reactants are bound, and this top is from a further search that began beyond it. ", "top_above_the_reactants_eV": {"clean": {"rev-vdW-DF2": 1.19, "optB88-vdW": 1.09, "RPBE": 0.92}}, "top_above_the_products_eV": {"clean": {"rev-vdW-DF2": 0.59, "optB88-vdW": 0.54, "RPBE": 0.47}}, "reaction_energy_eV": {"covered": {"rev-vdW-DF2": -0.14, "r²SCAN+rVV10": -0.21, "optB88-vdW": -0.06, "RPBE": -0.35, "range": "0.29 eV, 153% of their mean size (0.15 eV without RPBE)", "signs": "agree"}, "clean": {"rev-vdW-DF2": 0.6, "r²SCAN+rVV10": 0.74, "optB88-vdW": 0.55, "RPBE": 0.45}}, "in_rev-vdW-DF2": {"apart": {"Co(CH3CH(CH3)NCHCNCH(CH3)CH3)*": "Co to 3 Co and 4 Si; N to 1 Si (×2)", "Co*": "Co to 6 Si", "CH3CH(CH3)NCHCNCH(CH3)CH3*": "N to 1 Si (×2); C to 1 Si"}, "at_the_top": {"bonds_to_the_slab_Å": {"Co1–Si(s)": [2.18, 2.35], "Co1–Si(l)": [2.24], "Co1–Co(s)": [2.73], "N12–Si(l)": [1.97, 2.04], "C13–Si(l)": [2.05], "N16–Si(l)": [1.8]}, "own_bonds_Å": {"C2–C6": 1.53, "C6–C8": 1.53, "C6–N12": 1.52, "Co1–C13": 2.08, "N12–C13": 1.48, "Co1–C14": 2.33, "C13–C14": 1.42, "C14–N16": 1.37, "N16–C17": 1.48, "C17–C19": 1.53, "C17–C23": 1.53}, "bader_charge_e": -2.27, "bader_charges_e": {"Co1": -0.25, "C2": 0.02, "C6": 0.28, "C8": 0.02, "N12": -1.38, "C13": -0.36, "C14": 0.35, "N16": -1.4, "C17": 0.35, "C19": 0.02, "C23": 0.02}, "work_function_eV": {"the_layer_alone": 4.61, "with_it": 3.83}, "wavenumbers_cm-1": "60 63 77 99 103 106 140 145 187 199 209 216 218 236 239 248 276 302 333 390 394 414 428 453 508 527 611 678 746 780 829 871 897 900 921 927 928 1006 1074 1092 1105 1120 1144 1153 1208 1223 1298 1300 1343 1346 1353 1358 1367 1372 1414 1420 1425 1431 1432 1442 1443 1447 1453 2869 2915 2931 2935 2939 2944 2997 3002 3003 3007 3008 3017 3018 3025 3095"}}, "notes": ["Some of the clean face's values are from a cell of another width.", "The two faces' tops are bound in unlike ways, so their difference includes a change of path."], "doubts": ["Some of these results are doubtful; see the notes after them."], "notes_on_the_results": {"doubts": ["Co(CH3CH(CH3)NCHCNCH(CH3)CH3)* on the clean face has a moment, but r²SCAN+rVV10 would make the whole slab a magnet. So that method ran without spin, and its energy includes rev-vdW-DF2's change with spin, of -0.00 eV.", "Co* moves an atom of the slab or the layer by 0.87 Å, so it doesn't simply lie on the face as that was cut.", "Co* on the clean face has a moment, but r²SCAN+rVV10 would make the whole slab a magnet. So that method ran without spin, and its energy includes rev-vdW-DF2's change with spin, of -0.08 eV.", "The top moves an atom of the slab or the layer by 0.78 Å, so it doesn't simply lie on the face as that was cut.", "The clean face's top has a moment, but r²SCAN+rVV10 would make the whole slab a magnet. So that method ran without spin, and its energy includes rev-vdW-DF2's change with spin, of -0.26 eV."]}, "run_times": ["a search for a fragment's layers with the learned potential PET-MAD (160 atoms): 7,965 s on 16 vCPUs (AMD EPYC).", "anneals by molecular dynamics, and relaxations with a learned potential, and not DFT (148 atoms): 40 s on one shared H100.", "relaxations with a learned potential, and not DFT (148 atoms): 2 s on one shared H100.", "rev-vdW-DF2 relaxation of a slab in our DFT code, 3 runs (148 atoms): 66 to 351 s each on 16 vCPUs (AMD EPYC, Intel Xeon).", "rev-vdW-DF2 single point on a slab in our DFT code, with a search for lower electronic states, 4 runs (148 to 174 atoms): 201 to 1,193 s each on 16 vCPUs (AMD EPYC, Intel Xeon).", "a search for a fragment's poses with the learned potential PET-MAD (174 atoms): 2,363 s on 16 vCPUs (AMD EPYC).", "a search for a step's saddles with the learned potential PET-MAD, 2 runs (174 atoms): 3,204 to 12,453 s each on 16 vCPUs (Intel Xeon).", "rev-vdW-DF2 search for a saddle and its ends in our DFT code, with the learned potential PET-MAD choosing the steps, 2 runs (174 atoms): 1,989 to 3,664 s each on 16 vCPUs (Intel Xeon).", "r²SCAN+rVV10 single point on a slab in our DFT code, with a search for lower electronic states, 2 runs (148 to 174 atoms): 219 to 420 s each on 16 vCPUs (AMD EPYC, Intel Xeon).", "optB88-vdW single point on a slab in our DFT code, with a search for lower electronic states, 2 runs (148 to 174 atoms): 57 to 64 s each on 16 vCPUs (AMD EPYC).", "RPBE single point on a slab in our DFT code, with a search for lower electronic states, 2 runs (148 to 174 atoms): 59 to 113 s each on 16 vCPUs (AMD EPYC, Intel Xeon).", "rev-vdW-DF2 force constants of an adsorbate by finite differences in our DFT code, 5 runs (174 atoms): 1,175 to 2,142 s each on 16 vCPUs (AMD EPYC, Intel Xeon)."]}